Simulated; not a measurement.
{"formula": "La2GdMg3Ir2Pd", "space_group": "Amm2", "property": "plasma frequency and Fermi velocity", "method": {"name": "r²SCAN", "program": "The DFT code and BoltzTraP2 26.3.1", "known_error": "In our tests on 28 metals, its plasma frequencies missed the measured ones by 13% in the median and were mostly too high, most of all in the magnets Fe and FeSn, at 1.7 and 2.6 times the measured."}, "notes": ["BoltzTraP2 interpolated the bands from 1218 irreducible k-points. The sums over the Fermi surface are at 300 K, without spin–orbit coupling. The plasma frequency is Drude's, unscreened. All electrons are taken to have one mean free path λ, which isn't calculated. Correlations that make electrons heavier are left out.", "These are the figures of the magnetic order that is given, and can change much with that order.", "The remaining notes are on the crystal's structure and ground state.", "r²SCAN can choose the wrong magnetic order in a metal."], "caution": "The crystal's structure or ground state is in some doubt; see the notes after the results.", "structure": {"cell": {"a": 4.102, "b": 13.067, "c": 7.474}, "sites": [["La", "4d", 0, 0.2124, 0], ["Gd", "2a", 0, 0, 0.3696], ["Mg", "2b", 0.5, 0, 0.0336], ["Mg", "4e", 0.5, 0.1174, 0.6643], ["Ir", "4e", 0.5, 0.1626, 0.2872], ["Pd", "2a", 0, 0, 0.7823]], "relaxed_in": "r²SCAN", "starting_structure": "a calculated one from the Open Quantum Materials Database"}, "values": {"plasma_frequency_eV": 2.87, "rms_fermi_velocity_1e5_m_per_s": 3.42, "resistivity_times_mean_free_path_1e-16_ohm_m2": 22.2, "lowest_plasma_frequency_eV": 2.54, "highest_plasma_frequency_eV": 3.36, "resistivity_times_mean_free_path_along_best_axis_1e-16_ohm_m2": 16.3, "resistivity_times_mean_free_path_along_worst_axis_1e-16_ohm_m2": 29.6, "spin_polarisation_of_current_percent": -3}, "ground_state": {"method": "r²SCAN", "program": "dft", "energy_above_hull_meV_per_atom": 3, "magnetic_order": "ferromagnetic", "kind_of_order_is_decided_in_this_method": false}, "notes_on_the_results": {"notes": ["The plasma frequency is 3.36 eV along a, 2.66 along c and 2.54 along b, with a root mean square of 2.87.", "The resistivity times λ is 16.3 × 10⁻¹⁶ Ω m² along a, 25.1 along c and 29.6 along b, with a harmonic mean of 22.2.", "The mean plasma frequency is 2.00 eV for the majority spin and 2.06 eV for the minority spin, which add in squares. In these sums the two spins have 0.32 and 0.28 states per eV and atom, with root-mean-square velocities of 3.25 and 3.61 × 10⁵ m/s. With one relaxation time, the current's spin polarisation is 3%, in favour of the minority spin.", "The remaining notes are on the crystal's structure and ground state.", "The magnetic order is undecided, since the lowest states are too close to rank with confidence."]}, "run_times": {"this_property": ["r²SCAN single point with band energies, 8 runs (9 atoms, 480 k-points, spin-polarised): from 21 s (bands at 70 k-points) to 1.7 min (bands at 320 k-points) on 16 vCPUs, summing to 8.1 min.", "BoltzTraP2, band interpolation and Boltzmann transport, 4 runs (9 atoms, 10 bands): from 5 s (70 irreducible k-points) to 14 s (1,218 irreducible k-points) on 4 vCPUs (AMD EPYC), summing to 31 s.", "Together these used 2.2 vCPU-hours."]}}